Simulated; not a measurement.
{"title": "Ga(C₂H₅)₃(g) → Ga(C₂H₅)₂* + C₂H₅*, at two bonded surface atoms (bare Ga and bare Sb) on GaSb(110)", "sort": "dissociative adsorption", "process": "epitaxy on GaSb from the vapour, or its doping, pretreatment or contamination", "equation": "Ga(C₂H₅)₃(g) → Ga(C₂H₅)₂* + C₂H₅*", "surface": "GaSb(110): unreconstructed, and the face of cleavage rather than the usual one of growth. It is clean. The site is two bonded surface atoms (Ga and Sb), which are bare. In the equation, * marks a group on the surface.", "molecules": ["triethylgallium"], "series": [{"series": "dissociative adsorption, as the reaction changes (crystal: GaSb; face: (110); cover of the other sites: none; at two bonded surface atoms (bare Ga and bare Sb))", "what_changes": "the reaction", "here": "Ga(C₂H₅)₃(g) → Ga(C₂H₅)₂* + C₂H₅*"}, {"series": "dissociative adsorption, as the crystal changes (reaction: Ga(C₂H₅)₃(g) → Ga(C₂H₅)₂* + C₂H₅*; face: (110); cover of the other sites: none; site: two bonded surface atoms)", "what_changes": "the crystal", "here": "GaSb, at two bonded surface atoms (bare Ga and bare Sb)"}], "method": {"slab": "The slab has 5 atomic layers, and was built at the bulk's r²SCAN+rVV10 lattice constants. Its lowest layer is held, as is the underside's ending of H. The top's reconstruction and cover were chosen, and weren't tested against others. For this record DFT relaxed all but the 24 held atoms of the slab's 72 (Ga₃₀Sb₃₀H₁₂), in a periodic cell of 12.95 by 12.21 Å at 90° (1.58 nm²) that is 30 Å high.", "dft": "Plane-wave PAW DFT in our DFT code, with a cutoff of 510 eV (around which the plane waves fade out), a 2×2 mesh of k-points shifted from Γ by 0.5 and 0.5 of a step, Gaussian smearing of 0.02 eV and a dipole correction. Each gas is one molecule in a box, at the same cutoff. Structures were converged on r²SCAN+rVV10's own forces, to 0.03 eV/Å unless a doubt says otherwise, by our optimiser, in which a learned potential only chooses the next point. Each energy is then a single point with a search for lower electronic states, magnetic ones included. The values in HSE06-D3(BJ), rev-vdW-DF2, RPBE and ωB97M-V are such single points on r²SCAN+rVV10's structures, and not those methods' own minima or saddles. RPBE has no dispersion term, so can put a state that dispersion binds, as it does a large adsorbed molecule, far too high. The values on a finer k-mesh are single points on the same structures. VASP 6.6.1 repeated r²SCAN+rVV10's single points, with its own PAW datasets and a cutoff of 600 eV.", "search": "Paths were searched with the potential PET-MAD (PET-MAD-S 1.6, learned from r²SCAN without spin), with D3(BJ) added. From 2 choices of reacting atoms it relaxed 106 poses with the bonds half made, tried to climb from 16 of them to saddles, and drove the bonds from 10 other starts, and found 12 paths, repeats included. The choices were of these sorts: Ga(C₂H₅)₂ goes to the Ga atom and C₂H₅ to the Sb atom; Ga(C₂H₅)₂ goes to the Sb atom and C₂H₅ to the Ga atom. 3 of the lowest paths were then tried in DFT. The record gives one that runs downhill from the gas if there is one, and otherwise the lowest, preferring those without side reactions. Each saddle has a negative curvature in DFT, and was followed down on both sides. A lower path, or another reaction altogether, may exist. Any barrier between the gas and the path's start wasn't searched for in DFT.", "zero_point_terms": "They are harmonic, from the vibrations of 20 atoms at and around the reacting bonds, with all the others held. Each is for r²SCAN+rVV10's own states, and needn't suit a method whose value is between others. None is given for a value whose free molecule isn't wholly among those atoms.", "warnings": "The optimiser's points go through the program's interface for dynamics, which can warn of a trajectory's energy whenever the search jumps to an unrelated structure. A real change of electronic state at a given structure shows against its single point, and is then listed as a doubt."}, "known_errors": ["This sort of step missed our check against measurements. Against 3 measured activation energies of hydrides' and HCl's sticking on Si(001) and Ge(001), with zero-point terms added and the lowest of our mechanisms for each, r²SCAN+rVV10 was off by 0.33 eV on average (98% of their mean size), and too low in each. On the same structures the error was 0.26 eV (77%) in HSE06-D3(BJ), 0.21 eV (62%) in rev-vdW-DF2, 0.19 eV (57%) in RPBE. An apparent activation energy of sticking is only a rough measure of the saddle's energy from the gas.", "In 94 random steps of this kind, a second search with two to four times the tries found a path more than 0.1 eV lower, or one with no barrier, in 6, where barriers averaged 1.0 eV. Six slower ones hadn't ended, and neither search can find a mechanism that wasn't among its routes.", "On our structures, mostly of non-metals, VASP's single points repeated 133 of r²SCAN+rVV10's barriers to 0.008 eV on average (1% of their mean size), and 159 reaction energies to 0.012 eV (1%). A finer k-mesh moved such values by under 0.01 eV on average (under 1%), and by 0.17 eV at most.", "Energies are electronic ones, extrapolated to no smearing, with no zero-point, thermal or entropy terms and no spin–orbit coupling. They hold for this slab and coverage, and the slab's size wasn't varied for this case."], "reacting_bonds": {"site_and_mechanism": "Ga(C₂H₅)₂ goes to the Sb atom and C₂H₅ to the Ga atom", "bonds_to_form": ["Ga73–Sb4", "C74–Ga8"], "bonds_to_break": ["Ga73–C74"]}, "outcome": "One saddle was found on the path.", "values": [{"quantity": "barrier", "definition": "The energy of the saddle less that of the adsorbed complex. The path itself starts 0.29 eV above the latter, and no barrier between those two was calculated.", "eV": {"r²SCAN+rVV10": 0.31, "HSE06-D3(BJ)": 0.34, "rev-vdW-DF2": 0.37, "RPBE": 0.36, "ωB97M-V": 0.32, "r²SCAN+rVV10 on a finer k-mesh": 0.3, "r²SCAN+rVV10 in VASP": 0.32}, "agreement": "The slab's 4 methods with dispersion span 0.06 eV, or 19% of r²SCAN+rVV10's value.", "zero_point_term_to_add_eV": {"r²SCAN+rVV10": 0.02}}, {"quantity": "saddle's energy from the gas", "definition": "The energy of the saddle less that of the reactants apart. It's negative where the saddle lies below the gas's level.", "eV": {"r²SCAN+rVV10": -0.87, "HSE06-D3(BJ)": -1.06, "rev-vdW-DF2": -0.6, "RPBE": 0.61, "ωB97M-V": -0.89, "r²SCAN+rVV10 on a finer k-mesh": -0.87, "r²SCAN+rVV10 in VASP": -0.85}, "agreement": "The slab's 4 methods with dispersion agree on the sign, and span 0.46 eV, or 53% of r²SCAN+rVV10's value. RPBE, without dispersion, has the opposite sign to r²SCAN+rVV10."}, {"quantity": "reverse barrier", "definition": "The energy of the saddle less that of the path's end.", "eV": {"r²SCAN+rVV10": 0.57, "HSE06-D3(BJ)": 0.71, "rev-vdW-DF2": 0.58, "RPBE": 0.56, "ωB97M-V": 0.69, "r²SCAN+rVV10 on a finer k-mesh": 0.57, "r²SCAN+rVV10 in VASP": 0.57}, "agreement": "The slab's 4 methods with dispersion span 0.14 eV, or 25% of r²SCAN+rVV10's value.", "zero_point_term_to_add_eV": {"r²SCAN+rVV10": -0.01}}, {"quantity": "largest rise", "definition": "Each method's own largest rise from one state to a later one, between the reactants and the products, among the states that it calculated. In r²SCAN+rVV10 it's from the adsorbed complex to the saddle.", "eV": {"r²SCAN+rVV10": 0.31, "HSE06-D3(BJ)": 0.34, "rev-vdW-DF2": 0.37, "RPBE": 0.61, "ωB97M-V": 0.32, "r²SCAN+rVV10 on a finer k-mesh": 0.3, "r²SCAN+rVV10 in VASP": 0.32}, "agreement": "The slab's 4 methods with dispersion span 0.06 eV, or 19% of r²SCAN+rVV10's value.", "zero_point_term_to_add_eV": {"r²SCAN+rVV10": 0.02}}, {"quantity": "adsorption energy", "definition": "The energy of the adsorbed complex less that of the reactants apart. It's negative where the gas binds, before it reacts. Only places near the reacting sites were searched.", "eV": {"r²SCAN+rVV10": -1.17, "HSE06-D3(BJ)": -1.4, "rev-vdW-DF2": -0.97, "RPBE": 0.25, "ωB97M-V": -1.21, "r²SCAN+rVV10 on a finer k-mesh": -1.17, "r²SCAN+rVV10 in VASP": -1.17}, "agreement": "The slab's 4 methods with dispersion agree on the sign, and span 0.43 eV, or 37% of r²SCAN+rVV10's value. RPBE, without dispersion, has the opposite sign to r²SCAN+rVV10."}, {"quantity": "reaction energy", "definition": "The energy of the path's end less that of the reactants apart. It's negative where the step releases energy. The product is the minimum in which this path ends, and may not be the lowest.", "eV": {"r²SCAN+rVV10": -1.44, "HSE06-D3(BJ)": -1.77, "rev-vdW-DF2": -1.18, "RPBE": 0.06, "ωB97M-V": -1.58, "r²SCAN+rVV10 on a finer k-mesh": -1.44, "r²SCAN+rVV10 in VASP": -1.43}, "agreement": "The slab's 4 methods with dispersion agree on the sign, and span 0.59 eV, or 41% of r²SCAN+rVV10's value. RPBE, without dispersion, has the opposite sign to r²SCAN+rVV10."}, {"quantity": "reaction energy to the lowest product found", "definition": "The same equation's energy, to the lowest product of a separate search over sites and conformers, which a learned potential proposed and DFT relaxed. No path to that product was calculated. This case's series take this value. Its route or site, before it relaxed: Ga(C₂H₅)₂ goes to the Sb atom and C₂H₅ to the Ga atom. In it Sb4 is bonded to Ga7, Ga16, Ga73 and Ga8; Ga8 is bonded to C74, Sb20, Sb5 and Sb4; Ga73 is bonded to C81, C88, Sb4 and Sb6; C74 is bonded to H79, H80, C75 and Ga8.", "eV": {"r²SCAN+rVV10": -1.58, "HSE06-D3(BJ)": -1.86, "rev-vdW-DF2": -1.33, "RPBE": -0.14, "ωB97M-V": -1.6, "r²SCAN+rVV10 on a finer k-mesh": -1.58, "r²SCAN+rVV10 in VASP": -1.56}, "agreement": "The slab's 4 methods with dispersion agree on the sign, and span 0.53 eV, or 34% of r²SCAN+rVV10's value. RPBE, without dispersion, has the same sign as r²SCAN+rVV10."}], "rate_constants": {"about": "log₁₀ of rates in s⁻¹ over one saddle at one site, by harmonic transition-state theory. Each takes its method's energies, and r²SCAN+rVV10's quantum vibrations of the atoms that the zero-point terms cover, with those under 50 cm⁻¹ raised to that. The spread is that of the methods with dispersion. It isn't the whole error, since tunnelling, other paths, anharmonic motion and the other atoms' entropy are left out. None is given where a barrier is too low for the theory, or from a molecule that the method binds by under 3kT. They haven't been checked against measurements, and aren't rates of growth or etching.", "tables": [{"of": "From the adsorbed complex over the saddle. The molecule can desorb instead, so this doesn't rank gases by how readily they react.", "rates": [{"celsius": 400, "log10_per_second": {"r²SCAN+rVV10": 9.6, "HSE06-D3(BJ)": 9.3, "rev-vdW-DF2": 9.1, "RPBE": null, "ωB97M-V": 9.5}, "spread_in_decades": 0.5}, {"celsius": 550, "log10_per_second": {"r²SCAN+rVV10": 10.0, "HSE06-D3(BJ)": 9.8, "rev-vdW-DF2": 9.6, "RPBE": null, "ωB97M-V": 9.9}, "spread_in_decades": 0.4}, {"celsius": 700, "log10_per_second": {"r²SCAN+rVV10": 10.3, "HSE06-D3(BJ)": 10.2, "rev-vdW-DF2": 10.0, "RPBE": null, "ωB97M-V": 10.3}, "spread_in_decades": 0.3}]}, {"of": "Backwards from the path's end over the saddle.", "rates": [{"celsius": 400, "log10_per_second": {"r²SCAN+rVV10": 7.9, "HSE06-D3(BJ)": 6.8, "rev-vdW-DF2": 7.8, "RPBE": 8.0, "ωB97M-V": 7.0}, "spread_in_decades": 1.1}, {"celsius": 550, "log10_per_second": {"r²SCAN+rVV10": 8.6, "HSE06-D3(BJ)": 7.8, "rev-vdW-DF2": 8.6, "RPBE": 8.7, "ωB97M-V": 7.9}, "spread_in_decades": 0.8}, {"celsius": 700, "log10_per_second": {"r²SCAN+rVV10": 9.2, "HSE06-D3(BJ)": 8.5, "rev-vdW-DF2": 9.1, "RPBE": 9.2, "ωB97M-V": 8.6}, "spread_in_decades": 0.7}]}]}, "states": {"about": "All of these are r²SCAN+rVV10's, unless a key names another method. An atom's number is its place in the cell, and a bonded neighbour is any atom within about 1.3 times the sum of the covalent radii, which at a saddle can be a mere contact. Energies count from the surface before the step, with any arriving gas far away. An imaginary wavenumber is from DFT's curvature along a direction that the optimiser's model gave, so its size is a lower limit. A slab's gap and edges are those of the whole thin slab at its k-points, surface states and underside included, so they aren't the material's own. Those points omit Γ, so they can overstate even the slab's gap, and serve only to compare states. Where a molecule has no bound empty level, its LUMO is a state of its box. The dipole is the whole cell's, and is positive where its positive end is on top.", "in_order": [{"state": "the surface before the step", "is": "a minimum", "bonded_neighbours_Å": {"Sb4": "Ga7 2.63, Ga8 2.63, Ga16 2.67", "Ga8": "Sb20 2.61, Sb5 2.63, Sb4 2.63"}, "bader_charges_e": {"Sb4": -0.29, "Ga8": 0.33}, "gap_eV": {"r²SCAN+rVV10": 1.35, "HSE06-D3(BJ)": 1.69}, "band_edges_from_the_vacuum_eV": {"r²SCAN+rVV10": {"highest_filled": -5.06, "lowest_empty": -3.72}, "HSE06-D3(BJ)": {"highest_filled": -5.2, "lowest_empty": -3.51}}, "dipole_e_Å": 0.03}, {"state": "the arriving gas", "is": "a molecule of GaC₆H₁₅", "lengths_Å": {"Ga73–C74": 1.97}, "bonded_neighbours_Å": {"Ga73": "C81 1.97, C74 1.97, C88 1.97", "C74": "H79 1.09, H80 1.10, C75 1.53, Ga73 1.97"}, "bader_charges_e": {"Ga73": 1.27, "C74": -0.36}, "homo_lumo_gap_eV": {"r²SCAN+rVV10": 4.66, "HSE06-D3(BJ)": 5.38}}, {"state": "the adsorbed complex", "is": "a minimum off the path, the lowest that was found with the gas whole, which may lie at another site", "energy_eV": -1.17, "lengths_Å": {"Ga73–C74": 2.04, "Ga73–Sb4": 2.83, "H80–Ga1": 2.2}, "bonded_neighbours_Å": {"Ga1": "Sb13 2.63, Sb10 2.65, Sb12 2.66", "Sb4": "Ga7 2.62, Ga8 2.63, Ga16 2.67, Ga73 2.83", "Ga73": "C81 1.98, C88 1.99, C74 2.04, Sb4 2.83", "C74": "H79 1.09, H80 1.10, C75 1.53, Ga73 2.04", "H80": "C74 1.10"}, "bader_charges_e": {"Ga1": 0.43, "Sb4": -0.39, "Ga73": 1.18, "C74": -0.38, "H80": -0.06, "sum over the atoms from the gas": -0.16}, "gap_eV": {"r²SCAN+rVV10": 1.39, "HSE06-D3(BJ)": 1.75}, "dipole_e_Å": 0.07}, {"state": "the path's start", "is": "a minimum", "energy_eV": -0.89, "lengths_Å": {"Ga73–Sb4": 2.83, "C74–Ga8": 2.3, "Ga73–C74": 2.19}, "other_bonds_since_the_reactants": "Ga8–Ga73 formed"}, {"state": "the saddle", "is": "a saddle", "energy_eV": -0.87, "lengths_Å": {"Ga73–Sb4": 2.7, "C74–Ga8": 2.14, "Ga73–C74": 2.48}, "angles_deg": {"C74–Ga73–Sb4": 103, "Ga73–C74–Ga8": 73}, "imaginary_wavenumber_per_cm": 36, "bonded_neighbours_Å": {"Sb4": "Ga7 2.61, Ga16 2.64, Ga73 2.70, Ga8 2.74", "Ga8": "C74 2.14, Sb20 2.66, Sb5 2.66, Sb4 2.74, Ga73 2.77", "Ga73": "C88 1.97, C81 1.97, C74 2.48, Sb4 2.70, Ga8 2.77", "C74": "H80 1.09, H79 1.10, C75 1.53, Ga8 2.14, Ga73 2.48"}, "bader_charges_e": {"Sb4": -0.5, "Ga8": 0.52, "Ga73": 1.12, "C74": -0.45, "sum over the atoms from the gas": -0.01}, "gap_eV": {"r²SCAN+rVV10": 1.33, "HSE06-D3(BJ)": 1.69}, "dipole_e_Å": 0.41}, {"state": "the path's end", "is": "a minimum", "energy_eV": -1.44, "lengths_Å": {"Ga73–Sb4": 2.63, "C74–Ga8": 1.99, "Ga73–C74": 4.67}, "bonded_neighbours_Å": {"Sb4": "Ga73 2.63, Ga7 2.64, Ga16 2.66, Ga8 2.73", "Ga8": "C74 1.99, Sb20 2.65, Sb5 2.66, Sb4 2.73", "Ga73": "C88 1.97, C81 1.97, Sb4 2.63", "C74": "H80 1.09, H79 1.09, C75 1.52, Ga8 1.99"}, "bader_charges_e": {"Sb4": -0.47, "Ga8": 0.66, "Ga73": 1.01, "C74": -0.33, "sum over the atoms from the gas": -0.16}, "gap_eV": {"r²SCAN+rVV10": 1.38, "HSE06-D3(BJ)": 1.74}, "dipole_e_Å": 0.44}]}, "structures": {"about": "Positions in Å of the reacting groups and the atoms that hold them, with the vacuum along +z. The slab is periodic in its plane, so two bonded atoms may be printed a cell apart. The minima and saddles are r²SCAN+rVV10's.", "the path's start": "Sb4 2.07 4.23 16.17; Sb5 6.47 4.22 16.27; Ga7 -0.07 5.60 15.52; Ga8 4.34 5.75 15.89; Ga16 2.21 2.96 13.85; Sb20 4.29 7.50 13.89; Ga73 3.22 5.65 18.34; C74 4.55 7.24 17.63; C75 5.37 7.28 18.92; H76 5.85 8.26 19.03; H77 4.77 7.11 19.82; H78 6.16 6.52 18.91; H79 5.24 7.54 16.83; H80 3.77 8.02 17.61; C81 4.17 4.26 19.39; C82 3.79 2.81 19.12; H83 4.30 2.13 19.81; H84 2.71 2.64 19.22; H85 4.06 2.51 18.11; H86 5.24 4.40 19.26; H87 3.94 4.52 20.43; C88 1.63 6.70 18.87; C89 0.53 5.86 19.51; H90 -0.33 6.48 19.80; H91 0.16 5.09 18.84; H92 0.89 5.36 20.42; H93 1.99 7.47 19.56; H94 1.27 7.24 17.99", "the saddle": "Sb4 2.08 4.31 16.05; Sb5 6.47 4.24 16.27; Ga7 -0.10 5.64 15.51; Ga8 4.36 5.84 16.00; Ga16 2.21 2.90 13.82; Sb20 4.31 7.49 13.92; Ga73 3.04 5.29 18.38; C74 4.47 7.19 17.66; C75 5.31 7.04 18.92; H76 5.71 8.02 19.22; H77 4.76 6.65 19.78; H78 6.16 6.37 18.76; H79 5.06 7.81 16.97; H80 3.57 7.79 17.82; C81 4.16 3.93 19.27; C82 3.92 2.50 18.82; H83 4.53 1.79 19.39; H84 2.87 2.20 18.94; H85 4.16 2.37 17.76; H86 5.21 4.20 19.15; H87 3.94 4.04 20.34; C88 1.62 6.47 19.05; C89 0.45 5.68 19.63; H90 -0.34 6.35 20.00; H91 -0.01 5.02 18.89; H92 0.76 5.06 20.47; H93 2.06 7.13 19.80; H94 1.29 7.12 18.23", "the path's end": "Sb4 2.23 4.50 15.98; Sb5 6.46 4.27 16.31; Ga7 -0.13 5.59 15.54; Ga8 4.48 6.04 16.12; Ga16 2.18 2.93 13.83; Sb20 4.34 7.50 13.91; Ga73 2.12 2.99 18.13; C74 4.25 7.13 17.77; C75 4.12 6.31 19.05; H76 4.01 6.95 19.93; H77 3.24 5.66 19.02; H78 5.00 5.68 19.21; H79 5.12 7.79 17.82; H80 3.38 7.77 17.62; C81 3.85 2.45 18.91; C82 4.51 1.25 18.24; H83 5.48 1.01 18.69; H84 3.89 0.35 18.29; H85 4.72 1.47 17.18; H86 4.52 3.31 18.87; H87 3.66 2.23 19.97; C88 0.37 2.55 18.92; C89 -0.28 1.32 18.28; H90 -1.25 1.09 18.73; H91 -0.47 1.50 17.21; H92 0.34 0.43 18.37; H93 0.53 2.37 19.99; H94 -0.29 3.41 18.83"}, "run_times": ["relaxations with the learned potential PET-MAD and D3(BJ) (72 atoms): 19 s on 8 vCPUs (AMD EPYC).", "search for the step's paths with the learned potential PET-MAD and D3(BJ) (94 atoms): 2,889 s on 16 vCPUs (AMD EPYC).", "r²SCAN+rVV10 relaxation in our DFT code, with the learned potential PET-MAD choosing the steps, 7 runs (72 to 94 atoms): 72 to 182 s each on 16 vCPUs (AMD EPYC).", "r²SCAN+rVV10 single point in our DFT code, with a search for lower electronic states, 10 runs (72 to 94 atoms): 147 to 619 s each on 16 vCPUs (AMD EPYC, AMD EPYC 9755, Intel Xeon).", "r²SCAN+rVV10 relaxation of a molecule in our DFT code, with the learned potential PET-MAD choosing the steps (22 atoms): 70 s on 8 vCPUs (AMD EPYC).", "r²SCAN+rVV10 single point of a molecule in our DFT code, with a search for lower electronic states, 2 runs (22 atoms): 33 to 147 s each on 8 vCPUs (AMD EPYC, Intel Xeon).", "r²SCAN+rVV10 search for saddles and their ends in our DFT code, with the learned potential PET-MAD choosing the steps (94 atoms): 2,164 s on 16 vCPUs (AMD EPYC).", "search for the lowest product with the learned potential PET-MAD and D3(BJ) (94 atoms): 487 s on 16 vCPUs (AMD EPYC).", "rev-vdW-DF2 single point in our DFT code, with a search for lower electronic states, 2 runs (72 to 94 atoms): 83 to 136 s each on 16 vCPUs (AMD EPYC).", "RPBE single point in our DFT code, with a search for lower electronic states, 2 runs (72 to 94 atoms): 138 to 195 s each on 16 vCPUs (AMD EPYC, Intel Xeon).", "HSE06-D3(BJ) single point in our DFT code, with a search for lower electronic states (94 atoms): 31 s on one H100.", "ωB97M-V single point in our DFT code, with a search for lower electronic states, 2 runs (72 to 94 atoms): 88 to 103 s each on one H100.", "r²SCAN+rVV10 single point in our DFT code, with a search for lower electronic states, 2 runs (72 to 94 atoms): 280 to 453 s each on 32 vCPUs (AMD EPYC, Intel Xeon 6975P-C).", "rev-vdW-DF2 single point of a molecule in our DFT code, with a search for lower electronic states (22 atoms): 21 s on 8 vCPUs (AMD EPYC).", "RPBE single point of a molecule in our DFT code, with a search for lower electronic states (22 atoms): 14 s on 8 vCPUs (AMD EPYC).", "HSE06-D3(BJ) single point of a molecule in our DFT code, with a search for lower electronic states (22 atoms): 16 s on one H200.", "ωB97M-V single point of a molecule in our DFT code, with a search for lower electronic states (22 atoms): 17 s on one H200.", "HSE06-D3(BJ) single point in our DFT code, with a search for lower electronic states (72 atoms): 1,470 s on 16 vCPUs (Intel Xeon).", "a run of our DFT code that needed more memory (72 atoms): 1,702 s on 16 vCPUs (Intel Xeon).", "rev-vdW-DF2 single points on 3 structures in our DFT code, with a search for lower electronic states (94 atoms): 816 s on 16 vCPUs (Intel Xeon).", "RPBE single points on 3 structures in our DFT code, with a search for lower electronic states (94 atoms): 1,146 s on 16 vCPUs (Intel Xeon).", "HSE06-D3(BJ) single points on 3 structures in our DFT code, with a search for lower electronic states (94 atoms): 86 s on one H100.", "ωB97M-V single points on 3 structures in our DFT code, with a search for lower electronic states (94 atoms): 287 s on one H100.", "r²SCAN+rVV10 single points on 3 structures in our DFT code, with a search for lower electronic states (94 atoms): 840 s on 32 vCPUs (AMD EPYC).", "r²SCAN+rVV10 force constants by finite differences in our DFT code, 4 runs (72 to 94 atoms): 582 to 4,820 s each on 16 vCPUs (AMD EPYC, Intel Xeon).", "r²SCAN+rVV10 force constants by finite differences in our DFT code (22 atoms): 732 s on 8 vCPUs (AMD EPYC)."]}